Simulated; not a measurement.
{"formula": "BeTe", "space_group": "F-43m", "property": "core-level binding energy in X-ray photoemission", "of": {"line": "Te 3d5/2"}, "method": {"name": "HSE06 without the valence electrons' spin–orbit coupling, with a core electron taken out of one atom in a supercell of 32 atoms, and the valence electrons relaxed (ΔSCF)", "program": "dft", "known_error": "In our tests without moments, this calculation in HSE06 put 15 measured lines of elements past Ti too low by 0.4 to 2.8 eV, so only differences between one element's crystals should be set against measurements."}, "notes": ["The hole leaves the supercell charged. The DFT code adds 0.34 eV for its periodic images, with the electrons' permittivity of 6.9 that it gives in r²SCAN.", "Counted from the valence band's top, an energy tells as much of that top as of the atom's charge, and a spectrum that is counted from the Fermi level would lie higher.", "If the valence band's top is mainly of the p states of Te, spin–orbit coupling would raise it, and the energy with it, by tenths of an eV.", "The energies are the calculation's own, with no measured line to set their scale. In the supercell, the DFT code's search for a lower state of the electrons was off. Satellites, vibrations and surfaces are left out.", "The remaining notes are on the crystal's structure and ground state.", "The gap in r²SCAN is typically 20 to 30% too narrow, by our tests.", "With spin–orbit coupling a gap in r²SCAN is usually too narrow, so it needn't be nearer the real one than the gap without."], "structure": {"cell": {"a": 5.658}, "sites": [["Be", "4a", 0, 0, 0], ["Te", "4c", 0.25, 0.25, 0.25]], "relaxed_in": "r²SCAN", "starting_structure": "a calculated one from the Materials Project"}, "values": {"binding_energy_from_the_valence_band_top_eV": 569.4, "counted_from": "the valence band's top"}, "ground_state": {"method": "r²SCAN", "program": "dft", "energy_above_hull_meV_per_atom": 0, "magnetic_order": "none"}, "notes_on_the_results": {"notes": ["The same calculation in plain r²SCAN gives 572.32 eV. Part of that difference is the core's own, and alike in all of the element's crystals."]}, "run_times": {"this_property": ["HSE06 single point (2 atoms, 128 k-points): 5 s on 16 vCPUs (AMD EPYC).", "r²SCAN DFPT permittivity and Born charges with their ground state (2 atoms, 7×7×7 k-mesh, 7×7×7 k-mesh for the density and further k-points of its own for the field's response): 13 s on 4 vCPUs (Intel Xeon).", "pydefect, image-charge correction: 2 s on 4 vCPUs (Intel Xeon).", "HSE06 ΔSCF core-level binding energy from a ground state and a spin-polarised core-hole run (32 atoms, 2×2×2 k-mesh): 2.3 min on 16 vCPUs (AMD EPYC).", "r²SCAN single point (2 atoms, 128 k-points): 7 s on 4 vCPUs (Intel Xeon).", "r²SCAN ΔSCF core-level binding energy from a ground state and a spin-polarised core-hole run (32 atoms, 2×2×2 k-mesh): 14 s on 16 vCPUs (AMD EPYC).", "Together these used 44 vCPU-minutes."]}}